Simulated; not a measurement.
{"formula": "Th3Sb4", "space_group": "I-43d", "property": "refractive index and optical absorption", "method": {"name": "r²SCAN+rVV10 by independent particles, moved to HSE06's gap, without excitons, local fields, phonons or spin–orbit coupling", "program": "dft", "known_error": "In our tests on 54 crystals with direct gaps over 1.2 eV, it missed the refractive index measured below the gap by 3% on average, while Abbe numbers were about a quarter too high, and absorption near the edge was often only half the measured."}, "notes": ["If p, d or f levels of Sb form a band edge, spin–orbit coupling mixes them, which can brighten a weak or forbidden transition, though not one that parity forbids.", "The remaining notes are on the crystal's structure and ground state.", "The ground state's two gaps alone don't show whether spin–orbit coupling has inverted the bands.", "With spin–orbit coupling a gap in r²SCAN+rVV10 is usually too narrow, unless the bands are inverted, so it needn't be nearer the real one than the gap without."], "caution": "Some of these results are doubtful; see the notes after them.", "structure": {"cell": {"a": 9.423}, "sites": [["Th", "12a", 0.375, 0, 0.25], ["Sb", "16c", 0.0794, 0.0794, 0.0794]], "relaxed_in": "r²SCAN+rVV10", "starting_structure": "a measured one from the Crystallography Open Database"}, "values": {"refractive_index_at_long_wavelengths": 5.02, "electronic_permittivity": 25.2, "refractive_index_at_589_nm": 4.81, "abbe_number": null, "onset_of_direct_absorption_at_1_per_μm_eV": 0.63, "onset_above_band_gap_eV": 0.39, "onset_of_direct_absorption_at_10_per_μm_eV": 0.95, "direct_absorption_at_589_nm_per_μm": 40, "efficiency_of_an_ideal_solar_cell_0.5_μm_thick_by_direct_absorption_percent": 2.4}, "ground_state": {"method": "r²SCAN+rVV10", "program": "dft", "energy_above_hull_meV_per_atom": 0, "magnetic_order": "none"}, "notes_on_the_results": {"notes": ["Every transition is moved up by 0.11 eV, which makes the least direct gap 0.58 eV, as in HSE06. The band gap in HSE06 is 0.24 eV, and without phonons nothing is absorbed between the two.", "The transition across r²SCAN+rVV10's least direct gap, at Γ, is weak: its Kane energy 2|p|²/m is 0.22 eV, as a mean over polarisations. Several states lie at each end, and the Kane energy is summed over those at one end. The first transition at that point whose mean Kane energy is 1 eV or more lies 0.76 eV higher.", "Up to 8 eV, the mean ε₂, smoothed by 0.1 eV, has peaks of 24 at 1.5 eV and 29 at 2.5 eV.", "Light of 589 nm lies above the direct gap, so the index there is the real part of a complex one, which we haven't tested and which can change fast with the wavelength. The index doesn't rise from 656 nm to 486, where it is 4.49 and 4.41, so it has no Abbe number.", "Sunlight (AM1.5G) offers 69.0 mA/cm² above the band gap of 0.24 eV, of which a film 500 nm thick on a mirror, with no reflection at its front, absorbs 61.7 by direct transitions. With only the radiative loss of a perfect absorber with that gap, a film's efficiency would be 2.4%.", "Spin–orbit coupling, which is left out, narrows the least direct gap by 0.08 eV, and may move the onsets by as much. A solar cell's efficiency could be far from this one.", "The onsets share the error of HSE06's gap. In our tests on 27 semiconductors to which it gave under 1 eV, HSE06 missed the measured gap by 0.2 eV on average.", "The remaining notes are on the crystal's structure and ground state.", "In r²SCAN+rVV10, a gap as narrow as this crystal's is often half the real one, or less."]}, "run_times": {"this_property": ["HSE06 single point with band energies, 2 runs (14 atoms, 32 k-points): 74 s (bands at 1 k-point) and 93 s (bands at 2 k-points) on 16 vCPUs (AMD EPYC).", "r²SCAN+rVV10 single point with independent-particle optics (14 atoms, 5×5×5 k-mesh, 242 bands, k·p interpolation between the k-points): 2.1 min on 4 vCPUs (AMD EPYC).", "r²SCAN+rVV10 single point with independent-particle optics (14 atoms, 5×5×5 k-mesh, 1 k-point for the optics, 91 empty bands): 57 s on 4 vCPUs (AMD EPYC).", "Together these used 57 vCPU-minutes."]}}